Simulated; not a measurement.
{"formula": "V3AlH3", "space_group": "Pm-3n", "property": "electric field gradients and quadrupole couplings", "method": {"name": "r²SCAN", "program": "dft", "known_error": "In our tests on 74 crystals, 83 quadrupole couplings of various elements lay typically 10% from the measured ones, and within 25% four times in five, though small ones can be far off."}, "notes": ["The gradients are for atoms at rest. Vzz is the tensor's principal value of largest size. A coupling is the size of eQVzz/h, for the isotope's tabulated quadrupole moment Q (Stone, IAEA, INDC(NDS)-0833, 2021).", "Our tests had no ²H."], "caution": "Some of these results are doubtful; see the notes after them.", "structure": {"cell": {"a": 4.988}, "sites": [["V", "6c", 0.25, 0, 0.5], ["Al", "2a", 0, 0, 0], ["H", "6d", 0.25, 0.5, 0]], "relaxed_in": "r²SCAN", "starting_structure": "a calculated one from the Alexandria database"}, "values": {"sites": {"V": {"Vzz_1e21_V_per_m2": -4.33, "asymmetry": 0.0, "Vzz_axis": "along ⟨100⟩", "isotope": "51V", "quadrupole_coupling_size_MHz": 5.44, "highest_NQR_line_MHz": 1.17}, "Al": {"Vzz_1e21_V_per_m2": 0.0}, "H": {"Vzz_1e21_V_per_m2": 0.57, "asymmetry": 0.0, "isotope": "2H", "quadrupole_coupling_size_MHz": 0.039, "highest_NQR_line_MHz": 0.03}}}, "ground_state": {"method": "r²SCAN", "program": "dft", "energy_above_hull_meV_per_atom": 3, "magnetic_order": "none"}, "notes_on_the_results": {"notes": ["Among the atoms of V, Vzz lies along 3 different directions.", "By Löwdin's projections, V's d orbitals hold 4.10 electrons, and dxy + dx²−y² − (dxz + dyz)/2 − dz² is −0.13, with z along the axis of Vzz. These counts move charge from anions to cations, so they compare only between sites with like neighbours, and to about 0.03 electron. A positive imbalance makes Vzz more positive, but uneven p orbitals, which aren't counted, often outweigh it.", "At H, a coarser mesh of k-points may change the gradient by up to a quarter, or by 0.04 × 10²¹ V/m² where it is small."]}, "run_times": {"this_property": ["r²SCAN single point with electric field gradients, 2 runs (14 atoms): 11 s (686 k-points) and 16 s (1,458 k-points) on 4 vCPUs (Intel Xeon).", "r²SCAN single point (14 atoms, 686 k-points): 8 s on 4 vCPUs (Intel Xeon).", "Together these used 2.3 vCPU-minutes."]}}